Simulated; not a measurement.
{"formula": "Ba3CaPt8", "space_group": "R3m", "property": "plasma frequency and Fermi velocity", "method": {"name": "r²SCAN", "program": "The DFT code and BoltzTraP2 26.3.1", "known_error": "In our tests on 28 metals, its plasma frequencies missed the measured ones by 13% in the median and were mostly too high, most of all in the magnets Fe and FeSn, at 1.7 and 2.6 times the measured."}, "notes": ["BoltzTraP2 interpolated the bands from 663 irreducible k-points. The sums over the Fermi surface are at 300 K, without spin–orbit coupling. The plasma frequency is Drude's, unscreened. All electrons are taken to have one mean free path λ, which isn't calculated. Correlations that make electrons heavier are left out."], "values": {"plasma_frequency_eV": 3.65, "rms_fermi_velocity_1e5_m_per_s": 4.41, "resistivity_times_mean_free_path_1e-16_ohm_m2": 17.4, "lowest_plasma_frequency_eV": 3.55, "highest_plasma_frequency_eV": 3.84, "resistivity_times_mean_free_path_along_best_axis_1e-16_ohm_m2": 15.2, "resistivity_times_mean_free_path_along_worst_axis_1e-16_ohm_m2": 18.8}, "structure": {"cell": {"a": 5.589, "c": 27.451}, "sites": [["Ba", "3a", 0, 0, 0], ["Ba", "3a", 0, 0, 0.1254], ["Ba", "3a", 0, 0, 0.5007], ["Ca", "3a", 0, 0, 0.6254], ["Pt", "3a", 0, 0, 0.3121], ["Pt", "3a", 0, 0, 0.8129], ["Pt", "9b", 0.1657, 0.8343, 0.8985], ["Pt", "9b", 0.1684, 0.8316, 0.3935]], "relaxed_in": "r²SCAN", "starting_structure": "a calculated one from the Alexandria database"}, "ground_state": {"method": "r²SCAN", "program": "dft", "energy_above_hull_meV_per_atom": 22, "magnetic_order": "none"}, "notes_on_the_results": {"notes": ["The plasma frequency is 3.55 eV in the ab plane and 3.84 along c, with a root mean square of 3.65. On their own k-mesh, these sums have 0.54 states per eV and atom at the Fermi level.", "The resistivity times λ is 18.8 × 10⁻¹⁶ Ω m² in the ab plane and 15.2 along c, with a harmonic mean of 17.4."]}, "run_times": {"this_property": ["r²SCAN single point with band energies (12 atoms, 196 k-points, bands at 42 k-points): 51 s on 4 vCPUs (Intel Xeon).", "r²SCAN single point with band energies, 6 runs (12 atoms, 196 k-points): from 10 s (bands at 98 k-points) to 72 s (bands at 663 k-points) on 16 vCPUs, summing to 4.8 min.", "BoltzTraP2, band interpolation and Boltzmann transport, 4 runs (12 atoms, 7 bands): from 4 s (98 irreducible k-points) to 5 s (663 irreducible k-points) on 4 vCPUs (AMD EPYC), summing to 19 s.", "Together these used 82 vCPU-minutes."]}}